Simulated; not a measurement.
{"series": "Zn0.67Mg0.33O with n Sn on cation sites and n cation vacancies, in a cell of 48 formula units, stress-free", "what_changes": "the number n", "about": "These values are gathered from the members' own records, and the series may have further members that aren't given here. A pair of members is compared in the methods that have both. The methods disagree on it if two put it in opposite orders, each by more than any stated margin, and it's otherwise too close to tell if one is within that margin. Signs are counted likewise. A percentage is null where the mean size is within the margin. Agreement between methods doesn't show that they're right.", "quantities": [{"quantity": "the rock salt phase's energy over the wurtzite phase's, in meV per formula unit", "methods_and_checks": ["DFT, from structures that the learned potential PET-MAD proposed. Each semilocal functional has its own relaxations, and any other method is a single point on those of r²SCAN+rVV10. Rock salt's cations are always quasi-random. The nearest checks against measurements follow, for r²SCAN+rVV10. The dopant's share past which rock salt is lower than wurtzite, against where it first appears in films: 33% off on 4 values (mark 25%). This missed our marks. It's 49% against 35 to 40% in AlScN, 37% against 58% in ZnMgO, and 19% against 30% in AlCrN."], "members": [{"member": "n = 0 (Zn32Mg16O48)", "r²SCAN+rVV10": 15.5, "r²SCAN": 65.0, "PBEsol": 72.9, "LDA": 50.8, "HSE06": 116.6}, {"member": "n = 1 (Zn30Mg16SnO48)", "r²SCAN+rVV10": -23.9, "r²SCAN": 24.0, "PBEsol": 33.1, "LDA": 9.4, "HSE06": 73.1}, {"member": "n = 2 (Zn28Mg16Sn2O48)", "r²SCAN+rVV10": -46.2, "r²SCAN": -1.2, "PBEsol": 8.9, "LDA": -14.4, "HSE06": 43.7}], "agreement": {"margin": 2.0, "all methods": {"on_each_member's_sign": {"agree": 1, "disagree": 2}, "on_each_pair's_order": {"agree": 3, "disagree": 0}}, "r²SCAN against r²SCAN+rVV10": {"on_each_member's_sign": {"agree": 1, "disagree": 1, "too_close_to_tell": 1}, "on_each_pair's_order": {"agree": 3, "disagree": 0}, "mean_difference": 47.5, "mean_absolute_difference_as_percent_of_the_mean_size": 166.4, "mean_absolute_difference_in_changes_between_members_as_percent_of_their_mean_size": 7.3}, "PBEsol against r²SCAN+rVV10": {"on_each_member's_sign": {"agree": 1, "disagree": 2}, "on_each_pair's_order": {"agree": 3, "disagree": 0}, "mean_difference": 56.5, "mean_absolute_difference_as_percent_of_the_mean_size": 198.0, "mean_absolute_difference_in_changes_between_members_as_percent_of_their_mean_size": 3.7}, "LDA against r²SCAN+rVV10": {"on_each_member's_sign": {"agree": 2, "disagree": 1}, "on_each_pair's_order": {"agree": 3, "disagree": 0}, "mean_difference": 33.5, "mean_absolute_difference_as_percent_of_the_mean_size": 117.3, "mean_absolute_difference_in_changes_between_members_as_percent_of_their_mean_size": 5.7}, "HSE06 against r²SCAN+rVV10": {"on_each_member's_sign": {"agree": 1, "disagree": 2}, "on_each_pair's_order": {"agree": 3, "disagree": 0}, "mean_difference": 96.0, "mean_absolute_difference_as_percent_of_the_mean_size": 336.4, "mean_absolute_difference_in_changes_between_members_as_percent_of_their_mean_size": 18.2}}}, {"quantity": "the wurtzite phase's gap, in eV", "methods_and_checks": ["DFT, from structures that the learned potential PET-MAD proposed. Each semilocal functional has its own relaxations, and any other method is a single point on those of r²SCAN+rVV10. The gap counts a defect's level. The nearest checks against measurements follow. The HSE06 gap, against AlScN, AlBN, AlYN and ZnMgO films: 12% off on 13 values (mark 10%); the changes are 39% off; 7 of 8 go the right way. This missed our marks."], "members": [{"member": "n = 0 (Zn32Mg16O48)", "r²SCAN+rVV10": 2.03, "r²SCAN": 2.07, "PBEsol": 1.48, "LDA": 1.59, "HSE06": 3.34}, {"member": "n = 1 (Zn30Mg16SnO48)", "r²SCAN+rVV10": 1.62, "r²SCAN": 1.59, "PBEsol": 1.03, "LDA": 1.16, "HSE06": 2.85}, {"member": "n = 2 (Zn28Mg16Sn2O48)", "r²SCAN+rVV10": 1.81, "r²SCAN": 1.75, "PBEsol": 1.19, "LDA": 1.35, "HSE06": 3.0}], "agreement": {"margin": 0.03, "all methods": {"on_each_member's_sign": {"agree": 3, "disagree": 0}, "on_each_pair's_order": {"agree": 3, "disagree": 0}}, "r²SCAN against r²SCAN+rVV10": {"on_each_member's_sign": {"agree": 3, "disagree": 0}, "on_each_pair's_order": {"agree": 3, "disagree": 0}, "mean_difference": -0.0167, "mean_absolute_difference_as_percent_of_the_mean_size": 2.4, "mean_absolute_difference_in_changes_between_members_as_percent_of_their_mean_size": 24.4}, "PBEsol against r²SCAN+rVV10": {"on_each_member's_sign": {"agree": 3, "disagree": 0}, "on_each_pair's_order": {"agree": 3, "disagree": 0}, "mean_difference": -0.587, "mean_absolute_difference_as_percent_of_the_mean_size": 32.2, "mean_absolute_difference_in_changes_between_members_as_percent_of_their_mean_size": 17.1}, "LDA against r²SCAN+rVV10": {"on_each_member's_sign": {"agree": 3, "disagree": 0}, "on_each_pair's_order": {"agree": 3, "disagree": 0}, "mean_difference": -0.453, "mean_absolute_difference_as_percent_of_the_mean_size": 24.9, "mean_absolute_difference_in_changes_between_members_as_percent_of_their_mean_size": 4.9}, "HSE06 against r²SCAN+rVV10": {"on_each_member's_sign": {"agree": 3, "disagree": 0}, "on_each_pair's_order": {"agree": 3, "disagree": 0}, "mean_difference": 1.24, "mean_absolute_difference_as_percent_of_the_mean_size": 68.3, "mean_absolute_difference_in_changes_between_members_as_percent_of_their_mean_size": 29.3}}}, {"quantity": "the barrier to uniform reversal by the layered hexagonal structure, in meV per formula unit", "methods_and_checks": ["DFT, from structures that the learned potential PET-MAD proposed. Each semilocal functional has its own relaxations, and any other method is a single point on those of r²SCAN+rVV10. A barrier is its top over the starting state, so it leaves out the larger climb from any lower structure on the way. Barriers have no measured values. The nearest checks against measurements follow, for r²SCAN+rVV10. The steepest slope of a uniform reversal's energy against its polarisation, in stress-free cells, against alloy films' coercive fields: 4.0 times as large on 9 values (mark 50%). This missed our marks. In clamped AlScN it's 6 times. Films switch by nuclei and moving walls. That slope's relative changes, against those of coercive fields: the changes are 39% off; 12 of 14 go the right way. This met our marks."], "members": [{"member": "n = 0 (Zn32Mg16O48)", "r²SCAN+rVV10": 51.2, "r²SCAN": 59.8, "PBEsol": 59.3, "LDA": 56.4, "HSE06": 70.0}, {"member": "n = 1 (Zn30Mg16SnO48)", "r²SCAN+rVV10": 20.8, "r²SCAN": 28.1, "PBEsol": 28.8, "LDA": 25.8, "HSE06": 35.3}, {"member": "n = 2 (Zn28Mg16Sn2O48)", "r²SCAN+rVV10": 16.3, "r²SCAN": 21.8, "PBEsol": 22.9, "LDA": 20.7, "HSE06": 26.3}], "agreement": {"margin": 2.0, "all methods": {"on_each_member's_sign": {"agree": 3, "disagree": 0}, "on_each_pair's_order": {"agree": 3, "disagree": 0}}, "r²SCAN against r²SCAN+rVV10": {"on_each_member's_sign": {"agree": 3, "disagree": 0}, "on_each_pair's_order": {"agree": 3, "disagree": 0}, "mean_difference": 7.13, "mean_absolute_difference_as_percent_of_the_mean_size": 24.2, "mean_absolute_difference_in_changes_between_members_as_percent_of_their_mean_size": 8.9}, "PBEsol against r²SCAN+rVV10": {"on_each_member's_sign": {"agree": 3, "disagree": 0}, "on_each_pair's_order": {"agree": 3, "disagree": 0}, "mean_difference": 7.57, "mean_absolute_difference_as_percent_of_the_mean_size": 25.7, "mean_absolute_difference_in_changes_between_members_as_percent_of_their_mean_size": 4.3}, "LDA against r²SCAN+rVV10": {"on_each_member's_sign": {"agree": 3, "disagree": 0}, "on_each_pair's_order": {"agree": 3, "disagree": 0}, "mean_difference": 4.87, "mean_absolute_difference_as_percent_of_the_mean_size": 16.5, "mean_absolute_difference_in_changes_between_members_as_percent_of_their_mean_size": 2.3}, "HSE06 against r²SCAN+rVV10": {"on_each_member's_sign": {"agree": 3, "disagree": 0}, "on_each_pair's_order": {"agree": 3, "disagree": 0}, "mean_difference": 14.4, "mean_absolute_difference_as_percent_of_the_mean_size": 49.0, "mean_absolute_difference_in_changes_between_members_as_percent_of_their_mean_size": 25.2}}}, {"quantity": "the barrier on the lowest free path found, in meV per formula unit", "methods_and_checks": ["DFT, from structures that the learned potential PET-MAD proposed. Each semilocal functional has its own relaxations, and any other method is a single point on those of r²SCAN+rVV10. A barrier is its top over the starting state, so it leaves out the larger climb from any lower structure on the way. On a free path the rows of atoms needn't reverse in step, so its barrier depends on the cell's size. The main method is r²SCAN+rVV10. The other methods have only the saddle that is highest in the main one. Barriers have no measured values. The nearest checks against measurements follow, for r²SCAN+rVV10. The steepest slope of a uniform reversal's energy against its polarisation, in stress-free cells, against alloy films' coercive fields: 4.0 times as large on 9 values (mark 50%). This missed our marks. In clamped AlScN it's 6 times. Films switch by nuclei and moving walls. That slope's relative changes, against those of coercive fields: the changes are 39% off; 12 of 14 go the right way. This met our marks."], "members": [{"member": "n = 0 (Zn32Mg16O48)", "note": "Its rows are in step at its top.", "r²SCAN+rVV10": 51.1, "r²SCAN": 59.8, "PBEsol": 59.3, "LDA": 56.3, "HSE06": 70.0}, {"member": "n = 1 (Zn30Mg16SnO48)", "r²SCAN+rVV10": 19.5, "r²SCAN": 27.0, "PBEsol": 27.7, "LDA": 24.5, "HSE06": 34.8}, {"member": "n = 2 (Zn28Mg16Sn2O48)", "r²SCAN+rVV10": 13.2, "r²SCAN": 16.4, "PBEsol": 17.6, "LDA": 15.6, "HSE06": 22.5}], "agreement": {"margin": 2.0, "all methods": {"on_each_member's_sign": {"agree": 3, "disagree": 0}, "on_each_pair's_order": {"agree": 3, "disagree": 0}}, "r²SCAN against r²SCAN+rVV10": {"on_each_member's_sign": {"agree": 3, "disagree": 0}, "on_each_pair's_order": {"agree": 3, "disagree": 0}, "mean_difference": 6.47, "mean_absolute_difference_as_percent_of_the_mean_size": 23.2, "mean_absolute_difference_in_changes_between_members_as_percent_of_their_mean_size": 14.5}, "PBEsol against r²SCAN+rVV10": {"on_each_member's_sign": {"agree": 3, "disagree": 0}, "on_each_pair's_order": {"agree": 3, "disagree": 0}, "mean_difference": 6.93, "mean_absolute_difference_as_percent_of_the_mean_size": 24.8, "mean_absolute_difference_in_changes_between_members_as_percent_of_their_mean_size": 10.0}, "LDA against r²SCAN+rVV10": {"on_each_member's_sign": {"agree": 3, "disagree": 0}, "on_each_pair's_order": {"agree": 3, "disagree": 0}, "mean_difference": 4.2, "mean_absolute_difference_as_percent_of_the_mean_size": 15.0, "mean_absolute_difference_in_changes_between_members_as_percent_of_their_mean_size": 7.4}, "HSE06 against r²SCAN+rVV10": {"on_each_member's_sign": {"agree": 3, "disagree": 0}, "on_each_pair's_order": {"agree": 3, "disagree": 0}, "mean_difference": 14.5, "mean_absolute_difference_as_percent_of_the_mean_size": 51.9, "mean_absolute_difference_in_changes_between_members_as_percent_of_their_mean_size": 25.3}}}, {"quantity": "the polarisation that reverses by the layered hexagonal structure, in μC/cm²", "methods_and_checks": ["DFT, from structures that the learned potential PET-MAD proposed. Each semilocal functional has its own relaxations, and any other method is a single point on those of r²SCAN+rVV10. The nearest checks against measurements follow, for r²SCAN+rVV10. The polarisation, against the remanent one of AlScN, AlBN, AlYN, AlGdN, GaScN and ZnMgO films: 7% off on 15 values (mark 10%); the changes are 37% off; 6 of 6 go the right way. This met our marks."], "members": [{"member": "n = 0 (Zn32Mg16O48)", "r²SCAN+rVV10": 82.5, "r²SCAN": 82.2, "PBEsol": 82.6, "LDA": 84.9}, {"member": "n = 1 (Zn30Mg16SnO48)", "r²SCAN+rVV10": 72.8, "r²SCAN": 73.8, "PBEsol": 74.0, "LDA": 75.2}, {"member": "n = 2 (Zn28Mg16Sn2O48)", "r²SCAN+rVV10": 67.4, "r²SCAN": 69.6, "PBEsol": 69.7, "LDA": 70.2}], "agreement": {"margin": 0.3, "all methods": {"on_each_member's_sign": {"agree": 3, "disagree": 0}, "on_each_pair's_order": {"agree": 3, "disagree": 0}}, "r²SCAN against r²SCAN+rVV10": {"on_each_member's_sign": {"agree": 3, "disagree": 0}, "on_each_pair's_order": {"agree": 3, "disagree": 0}, "mean_difference": 0.967, "mean_absolute_difference_as_percent_of_the_mean_size": 1.6, "mean_absolute_difference_in_changes_between_members_as_percent_of_their_mean_size": 16.6}, "PBEsol against r²SCAN+rVV10": {"on_each_member's_sign": {"agree": 3, "disagree": 0}, "on_each_pair's_order": {"agree": 3, "disagree": 0}, "mean_difference": 1.2, "mean_absolute_difference_as_percent_of_the_mean_size": 1.6, "mean_absolute_difference_in_changes_between_members_as_percent_of_their_mean_size": 14.6}, "LDA against r²SCAN+rVV10": {"on_each_member's_sign": {"agree": 3, "disagree": 0}, "on_each_pair's_order": {"agree": 3, "disagree": 0}, "mean_difference": 2.53, "mean_absolute_difference_as_percent_of_the_mean_size": 3.4, "mean_absolute_difference_in_changes_between_members_as_percent_of_their_mean_size": 2.6}}}]}